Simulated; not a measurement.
{"formula": "CdAl4As4S", "space_group": "R3m", "property": "spin–orbit splittings at the band edges", "method": {"name": "r²SCAN with spin–orbit coupling", "program": "dft", "known_error": "In our tests on 11 semiconductors with no atom heavier than tellurium, r²SCAN's split-off energies were typically 5% under the measured ones (in Carrier and Wei, arXiv:cond-mat/0403409), while its gaps are usually too narrow, and its spin splittings have had only one test against measurement (Sakano et al., arXiv:1205.3005)."}, "notes": ["The bands, and so the gap, were made self-consistent with spin–orbit coupling, with no atom moved.", "Coordinates of k are in the reciprocal axes of the conventional cell.", "The remaining notes are on the crystal's structure and ground state.", "The gap in r²SCAN is typically 20 to 30% too narrow, by our tests."], "structure": {"cell": {"a": 4.029, "c": 49.658}, "sites": [["Cd", "3a", 0, 0, 0], ["Al", "3a", 0, 0, 0.1995], ["Al", "3a", 0, 0, 0.4012], ["Al", "3a", 0, 0, 0.5988], ["Al", "3a", 0, 0, 0.8002], ["As", "3a", 0, 0, 0.1498], ["As", "3a", 0, 0, 0.549], ["As", "3a", 0, 0, 0.7505], ["As", "3a", 0, 0, 0.948], ["S", "3a", 0, 0, 0.3555]], "relaxed_in": "r²SCAN", "starting_structure": "a calculated one, made by putting other elements into a structure from the Materials Project or the Crystallography Open Database and relaxing it with the learned potential PET-OMat"}, "values": {"r²SCAN_gap_without_the_coupling_eV": 1.96, "r²SCAN_gap_with_the_coupling_eV": 1.87, "valence_top_at": "Γ", "conduction_bottom_at": "zone-boundary point k = (0, 0.5, 1)", "valence_spin_splitting_meV": 0, "valence_spin_splitting_coefficient_α_eV_Å": "under 0.05", "conduction_spin_splitting_meV": 0, "conduction_spin_splitting_coefficient_α_eV_Å": "under 0.05"}, "ground_state": {"method": "r²SCAN", "program": "dft", "energy_above_hull_meV_per_atom": 0, "magnetic_order": "none"}, "notes_on_the_results": {"notes": ["Without the coupling, neither edge is a threefold level that lies clear of the other bands, so no split-off energy is given.", "Spins at the valence edge: the band's two branches lie within 1 meV of each other. Near Γ they have no splitting that is linear in k, or one with a coefficient under 0.05 eV Å.", "Spins at the conduction edge: the band's two branches lie within 1 meV of each other. Near the zone-boundary point k = (0, 0.5, 1) they have no splitting that is linear in k, or one with a coefficient under 0.05 eV Å."]}, "run_times": {"this_property": ["r²SCAN+SOC single point with band energies (10 atoms, 49 k-points, with a search for the band edges): 1.7 min on 16 vCPUs (AMD EPYC)."]}}